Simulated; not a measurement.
{"formula": "CaLa9Y2", "space_group": "P4/mmm", "property": "orbital make-up of the electronic states", "method": {"name": "r²SCAN, with Löwdin's projections of the states", "program": "our DFT code", "known_error": "In our tests on 61 crystals, our DFT code and VASP agreed within 0.05 eV on a centre and 1 point on a share nine times in ten, but another choice of orbitals often changes a share by 10 to 60% of itself, and typically moves a centre by 0.1 eV, or by 0.3 for an early metal's d and 0.7 for a metal's p."}, "notes": ["Our DFT code projects the states on free atoms' orbitals, made orthogonal by Löwdin's method, and our own script averages over energy, so counts and shares are approximate.", "The remaining notes are on the crystal's structure and ground state.", "r²SCAN can give a metal moments that are too large, or that the real one lacks, and can choose the wrong order."], "structure": {"cell": {"a": 5.338, "c": 16.207}, "sites": [["Ca", "1a", 0, 0, 0], ["La", "1c", 0.5, 0.5, 0], ["La", "2e", 0, 0.5, 0.5], ["La", "2h", 0.5, 0.5, 0.3362], ["La", "4i", 0, 0.5, 0.1739], ["Y", "2g", 0, 0, 0.3352]], "relaxed_in": "r²SCAN", "starting_structure": "a calculated one from the Alexandria database"}, "values": {"filled_shells": null, "shares_at_the_fermi_level_percent": null}, "ground_state": {"method": "r²SCAN", "program": "our DFT code", "energy_above_hull_meV_per_atom": 0, "magnetic_order": "antiferromagnetic"}, "notes_on_the_results": {"notes": ["A run for this analysis departs from the ground state's: the energy differs by over 25 meV per atom and a moment differs by 0.73 μB. So one of the two isn't converged, or they are in different states. For that reason its figures, which follow, don't count as the crystal's values. Filled states per atom, of the shells that this analysis covers, with their centre, and in brackets their mean energies around the 10% and the 90% mark: La 5d, 2.4 electrons at −0.78 eV (−1.65 to −0.16); La 4f, 0.1 electrons at −0.46 eV (−1.19 to −0.07); Y 4d, 1.7 electrons at −0.72 eV (−1.38 to −0.16). Energies are from the Fermi level, and states are counted down to −12 eV, or −17 for La 5d and Y 4d. A shell may have gaps between its marks, and a little weight in a distant band can pull either one far out. The d shells of La and Y are wide enough to take in part of their neighbours' states, so their counts can be too high. The f shell of La is empty in the free atom, so what is counted in it is mixed in from other states, and depends much on the projection.", "A run for this analysis departs from the ground state's: the energy differs by over 25 meV per atom and a moment differs by 0.73 μB. So one of the two isn't converged, or they are in different states. For that reason its figures, which follow, don't count as the crystal's values. States at the Fermi level, per eV and per atom of each element: Ca 3d 0.220, La 5d 0.635, La 4f 0.054 and Y 4d 0.490. So the states there are 3% Ca 3d, 71% La 5d, 6% La 4f, 12% Y 4d and 9% in other orbitals. The d shells of La and Y are wide enough to take in part of their neighbours' states, so their shares can be too high. The f shell of La is empty in the free atom, so its share depends much on the projection. All the states, of both spins, per eV and atom: 0.676 at the Fermi level. Below it they average 1.591 over 0.3 eV and 1.538 over 1.5 eV, and above it 1.403 and 1.786. Averaged over about 0.1 eV, the curve that gives those means has 1.409 at its own Fermi level, so the figures at the Fermi level depend much on how the states are smeared and sampled. Within 1.5 eV of the Fermi level, and averaged over about 0.1 eV, that density is highest (2.16) at +1.10 eV. It is lowest (0.88) at the lower end of that range."]}, "run_times": {"this_property": ["Our DFT code, r²SCAN single point with density of states, 8 runs (24 atoms, 324-point k-mesh for the density of states, spin-polarised): from 3.0 min (75 k-points) to 7.4 min (196 k-points) on 16 vCPUs (AMD EPYC), summing to 38 min.", "Of these, the runs added for the analysis of the shells (methods run: r²SCAN) used 5.1 vCPU-hours.", "Of these, the runs added for the analysis of the Fermi level (methods run: r²SCAN) used 5.0 vCPU-hours.", "A calculation may also rest on runs that weren't added for it."]}}